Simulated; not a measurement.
{"formula": "LiCa3OsO6", "space_group": "R-3c", "property": "electronic permittivity and Born charges", "method": {"name": "HSE06 perturbation theory, with the ions held, on the structure from r²SCAN, in its magnetic order", "program": "dft", "known_error": "In our tests of HSE06 on 15 magnetic insulators, beside four in which it gave no value or didn't finish, the electronic permittivity was typically 6% from the measured one, and no crystal's mean error was much over 10%, except in two compounds of Eu, whose values were 20 and 51% too high, but no tested crystal had a moment on a 4d or 5d metal."}, "notes": ["The indices and the reflectance, at normal incidence, hold well below the gap and above the vibrations, and the polarisability is by Clausius and Mossotti's relation.", "Tensors have x along a and y in the plane of a and b, and a Born tensor is that of the atom at its site's listed position, with a row for each direction of the field.", "The structure's stability wasn't tested in HSE06.", "The values leave out spin–orbit coupling.", "The remaining notes are on the crystal's structure and ground state.", "With spin–orbit coupling a gap in r²SCAN is usually too narrow, so it needn't be nearer the real one than the gap without.", "The magnetic orders were compared without spin–orbit coupling, which is strong on Os, and can change which is lowest.", "r²SCAN can choose the wrong magnetic order, or give one to a crystal that really has none."], "caution": "Some of these results are doubtful; see the notes after them.", "structure": {"cell": {"a": 9.254, "c": 10.748}, "sites": [["Li", "6a", 0, 0, 0.25], ["Ca", "18e", 0.3542, 0, 0.25], ["Os", "6b", 0, 0, 0], ["O", "36f", 0.0288, 0.1847, 0.3937]], "relaxed_in": "r²SCAN", "starting_structure": "a measured one from the Crystallography Open Database"}, "values": {"electronic_permittivity": 4.16, "refractive_index": 2.04, "principal_refractive_indices": [2.038, 2.038, 2.039], "birefringence": 0.0, "reflectance_below_the_gap": 0.117, "electronic_polarisability_Å3_per_formula_unit": 16.3, "electronic_permittivity_tensor": [[4.15, 0, 0], [0, 4.15, 0], [0, 0, 4.16]], "born_charges_e": [{"site": "Li", "mean": 1.01, "tensor": [[0.68, 0, 0], [0, 0.68, 0], [0, 0, 1.66]]}, {"site": "Ca", "mean": 2.57, "tensor": [[2.59, 0, 0], [0, 2.79, 0.44], [0, 0.36, 2.33]]}, {"site": "Os", "mean": 5.15, "tensor": [[5.18, 0.13, 0], [-0.13, 5.18, 0], [0, 0, 5.1]]}, {"site": "O", "mean": -2.31, "tensor": [[-1.88, 0.58, -0.4], [0.43, -2.76, 0.91], [-0.43, 0.95, -2.29]]}]}, "ground_state": {"method": "r²SCAN", "program": "dft", "energy_above_hull_meV_per_atom": 0, "magnetic_order": "antiferromagnetic"}, "notes_on_the_results": {"notes": ["Where the gap without exact exchange is narrow or closed, as it is here, HSE06's electronic permittivity can be far off.", "The remaining notes are on the crystal's structure and ground state.", "Without a U, the gap in r²SCAN of a compound with moments on an open d shell can be several times too narrow."]}, "run_times": {"this_property": ["HSE06 single point (22 atoms, 32 k-points, spin-polarised): 36 s on 16 vCPUs (AMD EPYC).", "HSE06 DFPT permittivity and Born charges with their ground state (22 atoms, 32 k-points, further k-points of its own for the field's response, spin-polarised): 3.8 min on 32 vCPUs (AMD EPYC).", "Together these used 2.2 vCPU-hours."]}}